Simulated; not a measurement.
{"formula": "TlAlMo2O8", "space_group": "P-3m1", "property": "Bader charges", "method": {"name": "r²SCAN, with Bader's analysis of the density", "program": "our DFT code", "known_error": "In our tests on over 100 crystals, our DFT code's and VASP's mean charges of an element differed by 0.01 e in the median, and by about 0.3 e at most, in perchlorates, where our DFT code's match a calculation with all the electrons."}, "notes": ["Sites are numbered by element in the order of the structure's list, and are given only where an element's atoms differ by 0.05 e or more.", "A Bader charge is not an oxidation state: in a salt it's usually smaller, and in an alloy it also counts how the atoms share the space.", "Our own script averages the atoms' charges, and gives any maximum of the density on a bond between two like atoms of a non-metal or metalloid to those atoms.", "The values leave out spin–orbit coupling.", "The remaining notes are on the crystal's structure and ground state.", "In a wide-gap oxide of Ti, V, Nb, Ta, Mo or W, the gap in r²SCAN is typically 0 to 15% below the measured edge of absorption, by our tests."], "values": {"mean_charges_e": {"Tl": 0.87, "Al": 2.62, "Mo": 2.75, "O": -1.12}, "charges_of_unlike_sites_e": {"O1": -0.95, "O2": -1.18}, "mean_basin_volumes_Å3": {"Tl": 28.0, "Al": 3.2, "Mo": 11.4, "O": 17.1}}, "structure": {"cell": {"a": 5.566, "c": 7.362}, "sites": [["Tl", "1a", 0, 0, 0], ["Al", "1b", 0, 0, 0.5], ["Mo", "2d", "1/3", "2/3", 0.2738], ["O", "2d", "1/3", "2/3", 0.0397], ["O", "6i", 0.1582, 0.8418, 0.3491]], "relaxed_in": "r²SCAN", "starting_structure": "a calculated one from the Materials Project"}, "ground_state": {"method": "r²SCAN", "program": "our DFT code", "energy_above_hull_meV_per_atom": 0, "magnetic_order": "none"}, "notes_on_the_results": {"notes": ["The basins leave out 3% of the cell, where the density is under 0.001 electrons per bohr³."]}, "run_times": {"this_property": ["Our DFT code, r²SCAN single point with Bader charges (12 atoms, 240 k-points): 11 s on 4 vCPUs (AMD EPYC)."]}}